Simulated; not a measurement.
{"formula": "MnIrO4", "space_group": "I4_1md", "property": "plasma frequency and Fermi velocity", "method": {"name": "r²SCAN+U (U = 1.7 eV on Mn)", "program": "The DFT code and BoltzTraP2 26.3.1", "known_error": "In our tests on 28 metals, its plasma frequencies missed the measured ones by 13% in the median and were mostly too high, most of all in the magnets Fe and FeSn, at 1.7 and 2.6 times the measured."}, "notes": ["BoltzTraP2 interpolated the bands from 163 irreducible k-points. The sums over the Fermi surface are at 300 K, without spin–orbit coupling. The plasma frequency is Drude's, unscreened. All electrons are taken to have one mean free path λ, which isn't calculated. Correlations that make electrons heavier are left out.", "These figures depend on the U, and this method can leave a real Mott insulator metallic.", "These are the figures of the magnetic order that is given, and can change much with that order.", "The remaining notes are on the crystal's structure and ground state.", "The magnetic orders were compared without spin–orbit coupling, which is strong on Ir, and can change which is lowest.", "r²SCAN+U can choose the wrong magnetic order, or give one to a crystal that really has none."], "caution": "The crystal's structure or ground state is in some doubt; see the notes after the results.", "values": {"plasma_frequency_eV": 1.75, "rms_fermi_velocity_1e5_m_per_s": 2.01, "resistivity_times_mean_free_path_1e-16_ohm_m2": 36.1, "lowest_plasma_frequency_eV": 1.45, "highest_plasma_frequency_eV": 1.88, "resistivity_times_mean_free_path_along_best_axis_1e-16_ohm_m2": 31.5, "resistivity_times_mean_free_path_along_worst_axis_1e-16_ohm_m2": 50.9, "spin_polarisation_of_current_percent": 86}, "structure": {"cell": {"a": 6.347, "c": 6.043}, "sites": [["Mn", "4a", 0, 0, 0], ["Ir", "4a", 0, 0, 0.4971], ["O", "8b", 0, 0.1949, 0.7531], ["O", "8b", 0, 0.1943, 0.2397]], "relaxed_in": "r²SCAN+U (U = 1.7 eV on Mn)", "starting_structure": "a calculated one from the Alexandria database"}, "ground_state": {"method": "r²SCAN+U", "program": "dft", "energy_above_hull_meV_per_atom": 16, "magnetic_order": "ferrimagnetic", "kind_of_order_is_decided_in_this_method": false}, "notes_on_the_results": {"notes": ["The plasma frequency is 1.88 eV in the ab plane and 1.45 along c, with a root mean square of 1.75.", "The resistivity times λ is 31.5 × 10⁻¹⁶ Ω m² in the ab plane and 50.9 along c, with a harmonic mean of 36.1.", "The mean plasma frequency is 1.68 eV for the majority spin and 0.47 eV for the minority spin, which add in squares. In these sums the two spins have 0.23 and 0.06 states per eV and atom, with root-mean-square velocities of 2.18 and 1.15 × 10⁵ m/s. With one relaxation time, the current's spin polarisation is 86%, in favour of the majority spin.", "The remaining notes are on the crystal's structure and ground state.", "The magnetic order is undecided, since the lowest states are too close to rank with confidence.", "The crystal comes out as a metal with its U, which suits insulators: a U favours moments, and an order of charges or orbitals that would open a gap can be missed.", "Spin–orbit coupling takes the ground state's density of states at the Fermi level from 0.31 to 0.40 per eV per atom."]}, "run_times": {"this_property": ["r²SCAN+U single point with band energies, 3 runs (12 atoms, 9×9×9 k-mesh, spin-polarised): from 19 s (bands at 66 k-points) to 73 s (bands at 320 k-points) on 16 vCPUs, summing to 1.9 min.", "BoltzTraP2, band interpolation and Boltzmann transport, 2 runs (12 atoms, 6 bands): 4 s (66 irreducible k-points) and 5 s (163 irreducible k-points) on 4 vCPUs (AMD EPYC).", "Together these used 32 vCPU-minutes."]}}